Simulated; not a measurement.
{"formula": "C16H26FeSe2Si2", "space_group": "P-1", "property": "effective masses", "method": {"name": "r²SCAN+rVV10 without spin–orbit coupling or phonons, as the bare bands' conductivity masses, averaged over each edge's carriers at 300 K", "program": "The DFT code and BoltzTraP2 26.3.1"}, "notes": ["A carrier's mass is the harmonic mean over directions.", "The distance to the next band is the least at one k-point, among the states within 0.1 eV of the edge.", "A density-of-states mass gives the effective density of states at 300 K, and can lie under the conductivity mass where a band isn't parabolic.", "Values are capped at 50 mₑ. A heavier mass is only rough, and the interpolation's noise can make it far too light.", "Coordinates of k are in the reciprocal axes of the conventional cell.", "The remaining notes are on the crystal's structure and ground state.", "In a crystal of molecules, the gap in r²SCAN+rVV10 was typically 35 to 45% narrower than by G₀W₀ in our tests."], "caution": "Some of these results are doubtful; see the notes after them.", "structure": {"cell": {"a": 6.004, "b": 8.817, "c": 10.008, "alpha": 65.61, "beta": 80.97, "gamma": 80.18}, "sites": [["Fe", "1a", 0, 0, 0], ["Si", "2i", 0.2117, 0.6564, 0.6844], ["C", "2i", 0.0598, 0.8362, 0.2079], ["C", "2i", 0.0745, 0.8834, 0.8589], ["C", "2i", 0.0986, 0.3421, 0.3183], ["C", "2i", 0.1389, 0.0496, 0.7898], ["C", "2i", 0.1643, 0.1047, 0.0976], ["C", "2i", 0.2466, 0.9315, 0.1383], ["C", "2i", 0.3161, 0.8377, 0.522], ["C", "2i", 0.3678, 0.4502, 0.6945], ["H", "2i", 0.0665, 0.7016, 0.2474], ["H", "2i", 0.1283, 0.3577, 0.4169], ["H", "2i", 0.1674, 0.4422, 0.2203], ["H", "2i", 0.1937, 0.2238, 0.3211], ["H", "2i", 0.2625, 0.2095, 0.044], ["H", "2i", 0.2305, 0.9548, 0.5283], ["H", "2i", 0.3096, 0.0804, 0.7474], ["H", "2i", 0.2786, 0.8358, 0.4194], ["H", "2i", 0.3023, 0.3486, 0.7925], ["H", "2i", 0.3449, 0.4274, 0.5982], ["H", "2i", 0.419, 0.8814, 0.1166], ["H", "2i", 0.4503, 0.5556, 0.3012], ["H", "2i", 0.4984, 0.8389, 0.5179], ["Se", "2i", 0.275, 0.6799, 0.8963]], "relaxed_in": "r²SCAN+rVV10", "starting_structure": "a measured one from the Crystallography Open Database"}, "values": {"electron_mass_mₑ": 12, "electron_masses_by_direction_mₑ": {"at 2° from c": 4.5, "at 14° from the normal to the ac plane": "over 50", "at 16° from a": "over 50"}, "electron_density_of_states_mass_mₑ": 14, "effective_density_of_conduction_states_at_300_K_per_cm3": 1.3e+21, "conduction_bottom_at": "zone-boundary point k = (0.5, 0.5, 0.5)", "distance_to_the_next_conduction_band_eV": 0.0, "hole_mass_mₑ": "over 50", "hole_masses_by_direction_mₑ": {"at 3° from a": 48, "at 14° from b": "over 50", "at 5° from the normal to the ab plane": "over 50"}, "hole_density_of_states_mass_mₑ": 22, "effective_density_of_valence_states_at_300_K_per_cm3": 2.7e+21, "valence_top_at": "zone-boundary point k = (0.5, 0.5, 0)", "distance_to_the_next_valence_band_eV": 0.0}, "ground_state": {"method": "r²SCAN+rVV10", "program": "dft", "energy_above_hull_meV_per_atom": 130, "magnetic_order": "none"}, "notes_on_the_results": {"notes": ["Electrons, whose edge lies at the zone-boundary point k = (0.5, 0.5, 0.5): 4.51 mₑ at 2° from c, 56 at 14° from the normal to the ac plane and 76 at 16° from a, with a harmonic mean of 11.9. Their density-of-states mass, with all bands and valleys, is 13.8 mₑ. At the edge's own wavevector, the next band lies 0.05 eV higher. Among the states within 0.1 eV of the edge, that vertical distance falls to zero.", "The valence band comes within 0.02 eV of its top at the zone-boundary point k = (0.5, 0.5, 0.5) too.", "Holes, whose edge lies at the zone-boundary point k = (0.5, 0.5, 0): 48.5 mₑ at 3° from a, 85 at 14° from b and 550 at 5° from the normal to the ab plane, with a harmonic mean of 88. Their band comes within 0.02 eV of that edge at the zone-boundary point k = (0.5, 0.5, 0.5), where the gap counts as direct. Their density-of-states mass, with all bands and valleys, is 22.4 mₑ. At the edge's own wavevector, the next band lies 0.06 eV lower. Among the states within 0.1 eV of the edge, that vertical distance falls to zero.", "HSE06 puts the conduction bottom at zone-boundary point k = (0.5, 0, 0.5), so the electrons' masses may differ from these.", "The remaining notes are on the crystal's structure and ground state.", "Its volume ends 6% smaller than in the measured structure from which it began. The calculation leaves out thermal and zero-point expansion."], "on_the_method": {"known_error": "We have no test on crystals of molecules or on bands as narrow as its electrons' and holes', whose masses depend strongly on the functional, and whose real carriers often hop as small polarons."}}, "run_times": {"this_property": ["r²SCAN+rVV10 single point with band energies, 5 runs (47 atoms, 24 k-points): from 8 s (bands at 1 k-point) to 92 s (bands at 320 k-points) on 16 vCPUs, summing to 3.8 min.", "BoltzTraP2, band interpolation and Boltzmann transport (47 atoms, 5 bands, 320 irreducible k-points): 3 s on 4 vCPUs (Intel Xeon).", "Together these used 60 vCPU-minutes."]}}